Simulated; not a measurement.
{"material": "amorphous SiO₂/largely crystalline HfO₂ with an oxide layer of 50% Be and 50% In", "family": "dipole layers between amorphous silica and largely crystalline hafnia", "design": {"dopant": "Be", "codopant": "In", "share": 50}, "added_cations_1e14_per_cm2": {"Be": 3.63, "In": 3.63}, "method": "Learned potentials made this structure. NEP89 quenched the two films, and PET-MAD relaxed them, and then, with every mass set to 25 u, melted the middle of the stack at 5000 K, held it at 3200 K for 4.5 ps, cooled it to 1400 K in 9 ps and then to 100 K, and relaxed it. r²SCAN at 500 eV (PAW, Γ point, dipole correction) then relaxed it for up to 12 steps, towards 0.12 eV/Å. Atoms tagged 0 stayed where the potentials put them, and those tagged 2 moved as one body. The undoped stacks' and crystalline oxides' values were calculated beforehand in the DFT code, with the same PAW files. A threshold shift is the vacuum step of a blank, which is the same stack with a layer of HfO₂, less this stack's.", "check_against_measurements": "This method missed its check: for six elements, differences between mean shifts were 0.32 V off, where 0.25 was allowed and predicting no change gives 0.44. That supports a large change's direction, and not its size. The other quantities are unchecked. No measured shift was compared for Be. No measured shift was compared for In.", "limits": "There is no silicon channel, gate metal or fixed charge, and the layer was put at the interface by hand. The potentials have no explicit long-range electrostatics. PET-MAD's energies favour large dipoles more than r²SCAN's do, so it probably exaggerates differences between layers. The slab's free faces can set its gap. The melt's height is fixed by an assumed volume for each oxide, which the added thickness mostly repeats.", "note": "This is one small glass. Its step scatters from glass to glass by 0.6 to 1.2 V, depending on the layer, so only the mean of many is a prediction. A state's shares are as the DFT code divides it among the atoms, and another division would give other shares.", "zero_of_the_shifts": "The blank only adds HfO₂ to HfO₂, which should shift nothing, yet its vacuum step lies 0.26 ± 0.05 V from that of the stack with no layer, for an unknown cause. So the zero of these shifts is unsure by about that much, and those from the blank were mostly more negative than the measured ones. This layer's mean shift is negative from the blank and positive from the stack with no layer, so the calculation doesn't show which way it moves a threshold.", "threshold_shift_of_all_cells_V": {"mean": -0.078, "standard_error": 0.077, "cells": 125, "mean_from_the_stack_with_no_layer": 0.182}, "r2SCAN": {"vacuum_step_hafnia_less_silica_eV": -0.732, "slab_gap_eV": 3.967, "highest_filled_state_shares": {"Si": 0.01, "O": 0.95, "Hf": 0.03, "Be": 0.01, "In": 0.0}, "lowest_empty_state_shares": {"Si": 0.04, "O": 0.56, "Hf": 0.09, "Be": 0.01, "In": 0.3}, "threshold_shift_V": 0.336, "largest_force_left_eV_per_angstrom": 0.118, "dopants": {"Be": {"effective_coordination_number": 3.42, "oxygen_bond_angstrom": 1.577, "share_of_its_oxygens_on_Si": 0.23, "share_of_its_oxygens_on_Hf": 0.92}, "In": {"effective_coordination_number": 4.36, "oxygen_bond_angstrom": 2.094, "share_of_its_oxygens_on_Si": 0.44, "share_of_its_oxygens_on_Hf": 0.72}}, "Si_O_Si_bridges": 41, "oxygens_on_one_Si": 14, "O_O_bonds": 0}, "structure_from_the_learned_potentials": {"cell_angstrom": [10.5, 10.5, 29.0], "elements": "Si O O Si Si Si Si O O Si Si O Si O O O O O O Si O O Si O O O O Si O Si O Si O O O O O O Si O O O Si O Si O Si Si O Si O Si Si O O Si O O O O O O O Si O Si O O O O O O O O O O Hf O O O O O O Hf Hf O Hf Hf Hf Hf O Hf O O Hf Hf Hf O O O O O O Hf Hf O O O O O O O Hf O O Hf O O O O O Hf O Hf O O O O O O O Hf O Hf O Hf Hf O O O Hf O Hf Hf O Be In In O In Be O Be O O In O O O Be O O", "tags": "111001111100101010001101100110101000101010111000011100101001101101110101111211211211111112111211211121221121112122111221211122121221121121112211111111111111111111", "positions_angstrom": [[8.912, 2.89, 11.571], [9.057, 6.149, 13.915], [2.16, 10.083, 11.502], [3.596, 3.694, 6.498], [5.059, 10.08, 8.318], [7.618, 6.531, 13.296], [5.341, 9.775, 12.653], [8.942, 1.288, 11.49], [7.522, 0.235, 17.92], [1.164, 9.396, 12.621], [6.963, 6.134, 8.086], [6.933, 4.547, 8.376], [9.293, 10.3, 10.924], [4.485, 0.013, 5.108], [6.484, 3.548, 17.48], [4.47, 0.942, 7.622], [4.153, 3.971, 10.643], [0.477, 1.61, 7.765], [4.698, 9.013, 7.17], [1.615, 8.083, 6.957], [2.752, 3.193, 12.768], [10.162, 5.728, 9.239], [4.222, 6.594, 6.451], [1.504, 7.938, 13.167], [7.613, 3.477, 10.74], [10.227, 4.294, 7.108], [6.672, 10.283, 8.485], [3.438, 0.258, 10.714], [4.095, 5.376, 12.755], [5.058, 1.201, 6.105], [6.578, 7.305, 14.313], [3.952, 9.093, 5.707], [10.144, 0.034, 9.596], [4.401, 7.62, 5.17], [2.312, 8.982, 5.748], [0.42, 6.954, 6.885], [1.547, 5.564, 11.023], [8.428, 6.353, 7.383], [4.152, 2.911, 9.431], [5.656, 6.439, 7.194], [10.179, 9.532, 12.028], [4.059, 3.789, 8.046], [4.15, 3.808, 12.246], [3.181, 1.668, 9.923], [7.059, 3.182, 9.224], [4.502, 2.638, 5.654], [7.608, 0.792, 7.586], [0.862, 3.185, 7.582], [8.03, 2.126, 8.457], [7.124, 8.065, 10.782], [8.399, 3.355, 13.066], [0.599, 4.701, 10.118], [9.959, 5.845, 7.624], [2.048, 3.235, 6.482], [7.94, 7.208, 11.874], [10.395, 0.1, 8.019], [6.873, 7.145, 9.432], [1.39, 3.783, 9.009], [3.802, 5.15, 5.85], [4.127, 9.769, 9.598], [5.473, 3.07, 12.879], [8.996, 0.065, 7.157], [0.3, 2.141, 14.42], [7.334, 0.297, 14.676], [0.916, 9.347, 7.758], [10.389, 0.628, 14.87], [5.689, 2.372, 9.416], [4.376, 9.141, 13.786], [6.688, 1.162, 6.27], [6.614, 5.28, 13.011], [2.917, 7.122, 7.366], [5.794, 8.62, 11.566], [2.501, 8.303, 16.665], [4.988, 8.414, 18.109], [6.381, 6.086, 20.954], [6.889, 0.26, 23.892], [8.004, 2.189, 17.646], [9.752, 9.8, 18.942], [8.818, 6.037, 22.252], [4.113, 0.374, 19.807], [8.924, 0.073, 14.422], [10.083, 3.996, 21.511], [4.56, 0.451, 11.846], [0.904, 9.601, 17.693], [3.026, 7.383, 18.515], [6.37, 9.975, 15.671], [2.881, 1.775, 18.241], [0.357, 3.966, 17.69], [0.355, 2.34, 20.555], [5.416, 5.837, 22.762], [9.272, 7.474, 20.067], [5.695, 2.358, 21.037], [4.141, 5.673, 19.186], [3.729, 9.428, 22.72], [5.914, 10.208, 19.157], [10.46, 5.909, 20.998], [7.755, 7.615, 21.546], [1.37, 8.271, 19.244], [1.531, 0.805, 19.581], [4.734, 1.642, 17.352], [6.801, 4.838, 23.736], [1.139, 4.914, 14.531], [0.521, 7.538, 22.016], [5.649, 9.879, 22.702], [5.904, 6.708, 19.075], [7.52, 5.828, 18.197], [7.562, 2.703, 21.802], [10.286, 5.377, 19.068], [7.226, 1.793, 15.391], [4.33, 2.963, 19.432], [2.14, 2.5, 21.637], [5.526, 6.176, 16.708], [2.893, 0.572, 21.464], [6.214, 7.907, 22.872], [4.103, 4.004, 15.217], [1.404, 6.636, 15.847], [7.344, 4.774, 15.483], [6.534, 0.292, 21.085], [4.774, 4.124, 21.739], [7.994, 8.289, 17.484], [3.662, 6.568, 23.264], [3.168, 4.293, 20.477], [3.712, 7.814, 20.412], [9.312, 6.829, 17.973], [8.697, 9.294, 22.163], [10.041, 0.828, 21.607], [1.116, 10.212, 14.121], [9.053, 2.424, 23.841], [1.969, 5.839, 17.522], [1.989, 5.663, 21.229], [4.609, 1.314, 22.288], [9.118, 4.361, 14.83], [6.535, 1.912, 19.251], [8.331, 0.952, 22.722], [6.68, 8.468, 19.975], [10.37, 9.264, 20.876], [8.455, 4.079, 22.937], [9.62, 2.629, 18.899], [9.385, 3.126, 16.488], [1.877, 2.904, 16.792], [2.612, 7.696, 22.02], [1.607, 9.627, 21.768], [2.168, 2.996, 14.662], [4.988, 5.708, 14.626], [10.211, 3.652, 11.038], [6.757, 5.021, 16.927], [5.223, 2.295, 15.358], [6.342, 8.076, 16.245], [3.224, 6.598, 14.841], [2.108, 6.007, 12.87], [8.522, 9.617, 18.029], [8.044, 9.377, 10.526], [6.828, 3.81, 12.698], [2.526, 0.174, 17.138], [1.705, 3.436, 19.261], [3.166, 9.872, 15.244], [6.648, 0.088, 13.221], [10.041, 5.523, 16.483], [0.038, 7.984, 16.748], [5.463, 2.682, 18.297], [10.395, 0.371, 16.459], [3.429, 1.386, 14.786]]}, "structure_after_r2SCAN": {"cell_angstrom": [10.5, 10.5, 29.0], "elements": "Si O O Si Si Si Si O O Si Si O Si O O O O O O Si O O Si O O O O Si O Si O Si O O O O O O Si O O O Si O Si O Si Si O Si O Si Si O O Si O O O O O O O Si O Si O O O O O O O O O O Hf O O O O O O Hf Hf O Hf Hf Hf Hf O Hf O O Hf Hf Hf O O O O O O Hf Hf O O O O O O O Hf O O Hf O O O O O Hf O Hf O O O O O O O Hf O Hf O Hf Hf O O O Hf O Hf Hf O Be In In O In Be O Be O O In O O O Be O O", "tags": "111001111100101010001101100110101000101010111000011100101001101101110101111211211211111112111211211121221121112122111221211122121221121121112211111111111111111111", "positions_angstrom": [[9.067, 2.921, 11.547], [9.395, 6.201, 13.734], [2.33, 10.142, 11.559], [3.596, 3.694, 6.498], [5.059, 10.08, 8.318], [7.932, 6.61, 13.192], [5.603, 9.857, 12.588], [9.12, 1.322, 11.493], [7.949, 0.352, 17.813], [1.336, 9.421, 12.642], [6.963, 6.134, 8.086], [6.933, 4.547, 8.376], [9.454, 10.327, 10.937], [4.485, 0.013, 5.108], [6.886, 3.668, 17.386], [4.47, 0.942, 7.622], [4.309, 4.093, 10.57], [0.477, 1.61, 7.765], [4.698, 9.013, 7.17], [1.615, 8.083, 6.957], [3.001, 3.351, 12.705], [10.191, 5.749, 9.236], [4.222, 6.594, 6.451], [1.695, 7.96, 13.173], [7.759, 3.494, 10.709], [10.227, 4.294, 7.108], [6.672, 10.283, 8.485], [3.573, 0.32, 10.748], [4.374, 5.522, 12.655], [5.058, 1.201, 6.105], [6.956, 7.428, 14.228], [3.952, 9.093, 5.707], [10.285, 0.069, 9.607], [4.401, 7.62, 5.17], [2.312, 8.982, 5.748], [0.42, 6.954, 6.885], [1.668, 5.662, 10.942], [8.428, 6.353, 7.383], [4.22, 2.955, 9.437], [5.656, 6.439, 7.194], [10.351, 9.556, 12.035], [4.059, 3.789, 8.046], [4.402, 3.945, 12.172], [3.263, 1.736, 9.988], [7.103, 3.194, 9.236], [4.502, 2.638, 5.654], [7.608, 0.792, 7.586], [0.862, 3.185, 7.582], [8.03, 2.126, 8.457], [7.29, 8.111, 10.708], [8.593, 3.415, 13.034], [0.682, 4.766, 10.105], [9.959, 5.845, 7.624], [2.048, 3.235, 6.482], [8.179, 7.254, 11.74], [10.395, 0.1, 8.019], [6.931, 7.182, 9.396], [1.39, 3.783, 9.009], [3.802, 5.15, 5.85], [4.159, 9.793, 9.616], [5.713, 3.181, 12.776], [8.996, 0.065, 7.157], [0.627, 2.197, 14.348], [7.624, 0.41, 14.579], [0.916, 9.347, 7.758], [10.673, 0.708, 14.832], [5.74, 2.379, 9.436], [4.688, 9.204, 13.745], [6.688, 1.162, 6.27], [6.885, 5.381, 12.95], [2.917, 7.122, 7.366], [5.992, 8.676, 11.517], [2.878, 8.448, 16.588], [5.388, 8.541, 18.003], [6.828, 6.194, 20.842], [7.336, 0.379, 23.785], [8.415, 2.306, 17.555], [10.153, 9.909, 18.866], [9.266, 6.155, 22.144], [4.552, 0.482, 19.701], [9.215, 0.162, 14.358], [10.53, 4.115, 21.403], [4.77, 0.514, 11.804], [1.304, 9.741, 17.624], [3.43, 7.49, 18.407], [6.654, 10.111, 15.59], [3.29, 1.913, 18.15], [0.751, 4.104, 17.595], [0.79, 2.465, 20.455], [5.864, 5.955, 22.654], [9.706, 7.584, 19.966], [6.138, 2.485, 20.934], [4.546, 5.771, 19.073], [4.176, 9.546, 22.612], [6.35, 10.316, 19.045], [10.904, 6.028, 20.897], [8.203, 7.733, 21.438], [1.809, 8.414, 19.16], [1.959, 0.926, 19.474], [5.136, 1.757, 17.259], [7.248, 4.956, 23.628], [1.471, 4.999, 14.473], [0.968, 7.656, 21.908], [6.096, 9.998, 22.594], [6.301, 6.826, 18.993], [7.905, 5.953, 18.09], [8.01, 2.822, 21.695], [10.696, 5.497, 18.97], [7.561, 1.916, 15.267], [4.755, 3.068, 19.339], [2.588, 2.618, 21.529], [5.891, 6.299, 16.603], [3.34, 0.69, 21.357], [6.662, 8.026, 22.764], [4.454, 4.133, 15.123], [1.759, 6.778, 15.748], [7.718, 4.907, 15.396], [6.982, 0.411, 20.977], [5.222, 4.242, 21.631], [8.394, 8.419, 17.363], [4.11, 6.686, 23.156], [3.604, 4.404, 20.382], [4.169, 7.899, 20.309], [9.69, 6.948, 17.885], [9.145, 9.412, 22.056], [10.489, 0.947, 21.5], [1.363, 10.243, 14.122], [9.501, 2.542, 23.734], [2.348, 5.978, 17.421], [2.437, 5.781, 21.122], [5.056, 1.432, 22.181], [9.456, 4.46, 14.731], [6.961, 2.033, 19.144], [8.778, 1.071, 22.615], [7.103, 8.583, 19.875], [10.818, 9.385, 20.783], [8.902, 4.198, 22.829], [10.04, 2.75, 18.804], [9.773, 3.264, 16.394], [2.262, 3.031, 16.707], [3.06, 7.814, 21.912], [2.055, 9.745, 21.66], [2.475, 3.09, 14.599], [5.31, 5.84, 14.542], [10.356, 3.727, 11.075], [7.122, 5.145, 16.827], [5.566, 2.423, 15.274], [6.722, 8.202, 16.151], [3.557, 6.719, 14.765], [2.362, 6.064, 12.76], [8.96, 9.744, 17.894], [8.202, 9.437, 10.472], [7.066, 3.908, 12.637], [2.871, 0.348, 17.021], [2.128, 3.566, 19.159], [3.537, 10.014, 15.183], [6.928, 0.17, 13.126], [10.406, 5.659, 16.386], [0.427, 8.12, 16.699], [5.884, 2.783, 18.205], [10.669, 0.482, 16.43], [3.768, 1.515, 14.675]]}, "run_times": ["melt and quench of 2 cells with the learned potential PET-MAD, 64 runs (162 atoms): 2,107 to 5,176 s each on 4 vCPUs (AMD EPYC, Intel Xeon).", "r²SCAN relaxation, 128 runs (162 atoms): 114 to 849 s each on 16 vCPUs (AMD EPYC, Intel Xeon).", "HSE06 single point, 4 runs (162 atoms): 663 to 802 s each on 16 vCPUs (Intel Xeon)."]}